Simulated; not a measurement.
{"formula": "KCuMgS2", "space_group": "P2/c", "property": "band gap", "method": {"name": "HSE06, without phonons or spin–orbit coupling, but for the values that name the coupling", "program": "our DFT code", "known_error": "In our tests on 80 compounds of Cu or Ag, HSE06 missed the measured gap by 0.35 eV on average, and was usually too narrow."}, "notes": ["HSE06's band edges were sought on its k-mesh, at points where the ground state's bands lie at or near their edges, and where its own levels pointed to a narrower gap. So a place that symmetry doesn't fix is usually taken from those bands, and is only rough.", "Coordinates of k are in the reciprocal axes of the conventional cell."], "structure": {"cell": {"a": 7.121, "b": 5.382, "c": 6.436, "beta": 106.79}, "sites": [["K", "2e", 0, 0.2762, 0.25], ["Cu", "2b", 0.5, 0.5, 0], ["Mg", "2f", 0.5, 0.9954, 0.25], ["S", "4g", 0.2815, 0.216, 0.9321]], "relaxed_in": "r²SCAN", "starting_structure": "a calculated one from the Alexandria database"}, "values": {"band_gap_eV": 3.65, "gap_type": "indirect", "valence_top_at": "zone-boundary point k = (0, 0.5, 0)", "conduction_bottom_at": "near k = (0, 0.06, 0)", "least_direct_gap_eV": 3.71, "least_direct_gap_at": "near k = (0, 0.06, 0)", "band_gap_with_spin_orbit_eV": 3.63}, "ground_state": {"method": "r²SCAN", "program": "our DFT code", "energy_above_hull_meV_per_atom": 21, "band_gap_eV": 2.78, "magnetic_order": "none"}, "repeats": [{"of": "relaxation and ground state", "report": ["VASP relaxed KCuMgS₂ again in r²SCAN, from our DFT code's structure but with its own starting spins, with VASP's own PAW files and energies of the elements. Our DFT code's values are in brackets.", "It has space group P2/c, with a = 7.115 Å (7.121 Å), b = 5.385 Å (5.382 Å), c = 6.421 Å (6.436 Å), β = 106.83° (106.79°), and no atom shifted by more than 0.004 Å within the cell.", "Formation energy: −1.184 eV per atom (−1.178).", "Volume: 23.55 Å³ per atom (23.61).", "Gap in HSE06: 3.65 eV (3.65).", "Gap in r²SCAN: 2.79 eV (2.78).", "For the gap, VASP ran HSE06 on a coarse k-mesh. Its gap is corrected by the change in our DFT code's from that mesh to the ground state's, which is under 0.01 eV."], "run_times": {"this_calculation": ["The learned potential PET-OMat, finite-difference Hessian to precondition DFT's relaxation (10 atoms): 9 s on 4 vCPUs (AMD EPYC).", "Our DFT code, HSE06 single point with band energies (10 atoms, 18 k-points, bands at 2 k-points): 11 s on 16 vCPUs (Intel Xeon)."]}}, {"of": "a study of the band edges with spin–orbit coupling", "report": ["VASP calculated the crystal again in r²SCAN with spin–orbit coupling, self-consistently and with no atom moved. VASP's levels were taken at the k-points of our DFT code's edges. The bands without the coupling are our DFT code's.", "Band gap with the coupling: 2.77 eV, indirect, from the zone-boundary point k = (0.5, 0, 0) to a point near k = (0, 0.04, 0). At the conduction edge's k-point the direct gap is only 25 meV wider. Here k is in the reciprocal axes of the conventional cell.", "Without the coupling, neither edge is a threefold level that lies clear of the other bands, so no split-off energy is given.", "The crystal has an inversion, which with time reversal keeps every level twofold, so no band's spins are split."]}], "notes_on_the_results": {"notes": ["The gap with spin–orbit coupling is HSE06's, less the 0.02 eV that the coupling takes from the gap in r²SCAN on this structure."]}, "run_times": {"this_property": ["Our DFT code, HSE06 single point with band energies (10 atoms, 48 k-points, bands at 7 k-points): 24 s on 16 vCPUs (Intel Xeon).", "Our DFT code, r²SCAN+SOC single point with band energies (10 atoms, 48 k-points, with a search for the band edges over many further k-points): 9 s on 16 vCPUs (Intel Xeon).", "Together these used 8.8 vCPU-minutes.", "Of these, the runs added for a study of the band edges with spin–orbit coupling (methods run: r²SCAN+SOC) used 2.4 vCPU-minutes.", "A calculation may also rest on runs that weren't added for it."]}}